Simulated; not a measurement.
{"title": "Infrared bands before and after a step. First ligand exchange, on α-cristobalite SiO₂(101) with 4.9 single silanols per nm²: Hf(NEtMe)₄ binds at O–H and loses NEtMe as HNEtMe", "sort": "first ligand exchange", "process": "Steps of this sort occur in a precursor's half-cycle of atomic layer deposition. These molecules and this surface are one of many combinations that were calculated for comparison, and need not be a working process.", "equation": "O–H* + Hf(NEtMe)₄ → O–Hf(NEtMe)₃* + HNEtMe", "notation": "A star marks what is bound to the surface. NEtMe is ethylmethylamido.", "surface": "α-cristobalite SiO₂(101) with 4.9 single silanols per nm²", "molecules": ["Hf(NEtMe)₄, tetrakis(ethylmethylamido)hafnium (TEMAH)", "HNEtMe, ethylmethylamine"], "series": [{"series": "on several surfaces: Hf(NEtMe)₄ binds at X–H and loses NEtMe as HNEtMe", "what_changes": "the surface", "here": "α-cristobalite SiO₂(101) with 4.9 single silanols per nm²"}, {"series": "on α-cristobalite SiO₂(101) with 4.9 single silanols per nm²: M(NEtMe)₄ binds at O–H and loses NEtMe as HNEtMe", "what_changes": "the central atom M", "here": "Hf"}, {"series": "on α-cristobalite SiO₂(101) with 4.9 single silanols per nm²: HfL₄ binds at O–H and loses L as HL", "what_changes": "the ligand L", "here": "NEtMe"}, {"series": "on α-cristobalite SiO₂(101) with 4.9 single silanols per nm²: Hf(NEtMe)₄ loses one NEtMe after another, the first as it arrives from the gas", "what_changes": "the number of ligands already lost", "here": 0}], "method": {"structures": "The slab was cut from the bulk crystal, with two sheets of tetrahedra. Its lowest layers are held at the bulk's places, and their cut bonds are capped with H. Its top was annealed with the learned potential PET-MAD-S 1.6, and r²SCAN+rVV10 then chose among several forms. The cell has r²SCAN+rVV10's own lattice constants. A learned potential (or in a few steps a rule) proposed the step's product, and r²SCAN+rVV10 in our DFT code relaxed it and the surface before the step. Lower forms may exist. The periodic cell is 12.86 by 12.86 Å at 99°, with about 10 Å of vacuum along z. For this record each method relaxed all but the 40 held atoms again, in that same cell, by our quasi-Newton optimiser on VASP's forces, to 0.015 eV/Å unless a doubt says otherwise.", "dft": "Plane-wave PAW DFT in VASP 6.6.1, with a cutoff of 520 eV, the Γ point alone, Gaussian smearing of 0.01 eV, a dipole correction, and no spin unless a note says so. A value is r²SCAN+rVV10's unless it names another method.", "vibrations": "Each method's force constants are from central differences of its forces, at ±0.03 Å, or ±0.015 Å for an H on C, N, O, F or another H. Only the atoms whose positions are listed move: the added and the reacting groups, some other groups whose bond to H the step stretches, shortens or turns, and some of the atoms that hold them. The others are held in place, and atoms that a translation of the slab relates share their constants.", "bands": "A band gathers nearby modes with one assignment, and gives their summed intensity and their mean wavenumber, weighted by the intensities of r²SCAN+rVV10's modes. Another method's modes, and those with every moving H replaced by D, are matched by overlap, and left out where that is poor. Modes under 300 cm⁻¹ aren't given, nor the slab's own, nor most that are dark because like groups move out of phase. A band's coupling is the kinetic energy that the held neighbours would have as free masses, as a share of its own. It's stated from 4%, where the band is less sure, and the band is left out from 8%, or from 30% for a ligand's own motion. Some that are given still lie among the slab's own phonons, and would mix with them.", "assignments": "Our code makes the assignments, by each bond's share of the potential energy and the bends' kinetic energies. Shares are rough for bends, and for bonds in a ring or a bridge, so a name with a share under half is unsure too. “On” lists a group's bonded neighbours, and a dash says nothing of a bond's order. Symmetric and antisymmetric compare a bridge's bonds to like atoms, and otherwise the like bonds of the atom that is named first. A skeletal bend changes the directions of the named atom's bonds to heavy atoms. Its share is scaled down above 1100 cm⁻¹, where such motion is mostly recoil. A group is called hydrogen-bonded if its H points towards a C, N, O or F within 2.2 Å, and weakly so within 2.6 Å. Those limits are 2.3 and 2.9 Å for a heavier chalcogen or halogen, and 1.8 and 2.05 Å for a hydride. A force constant is the Cartesian one between the bond's two atoms, along the bond, and not a valence one.", "intensities": "An intensity is the usual double-harmonic one, per mole of cells, for only the named directions of the field. The normal one is from the slope of the whole cell's dipole, so it includes the slab's screening, and is that for a field in the vacuum. That slope is found from the forces in fields of ±0.1 V/Å in PBEsol, and otherwise from the displacements. The in-plane one sums both directions, from PBEsol's Born charges by perturbation theory, with no dipole correction. These are rough on so few k-points, and what their sum misses zero by is taken off the slab's own heavy atoms. No in-plane one is given for a structure with spin, a gap under 0.5 eV or Born charges that failed our checks, where a band that looks weak may be strong for a field along the surface.", "anharmonicity": "“With anharmonicity” is an estimate for stretches of H, which takes each bond as a Morse oscillator whose exponent is from DFT's forces at ±0.06 Å, with one exponent for all of a carbon's H. It's rough for hydrogen-bonded groups."}, "known_errors": ["Against 27 measured bands of groups on oxides and nitrides, mostly as powders or films, r²SCAN+rVV10's wavenumbers (with anharmonicity for stretches of H, and otherwise harmonic) are a median 1.5% off, or 27 cm⁻¹, with 11 too high. 25 are within 6%, and the worst is 9% off. Of 24 differences of 20 cm⁻¹ or more between like bands, 19 have the right sign, and their median error is 60%. 2 more measured bands couldn't be matched with a calculated one. 1 hadn't finished, and couldn't turn the verdict. That missed our marks, which were a median of 2.5%, nine in ten within 6%, four signs in five, and differences to 50%.", "Intensities weren't checked on surfaces. In 21 measured bands of 8 small gases, r²SCAN+rVV10's are a median 18% off, and lie between 0.7 and 1.6 times the measured ones, which are themselves unsure by 10 to 20%.", "On 10 structures, letting one more shell of atoms move moved the bands above 1200 cm⁻¹ by a median of under 0.1% (at most 0.9%), and moved or split the lower ones by a median 0.7% (at most 7.4%). The former's intensities of over 10 km/mol changed by a median of under 1% (at most 87%).", "On 10 structures, a cutoff of 800 eV with finer grids (or on a metal a finer k-mesh and semicore shells) moved the bands above 1200 cm⁻¹ by a median 0.4% (at most 0.9%), and moved or split the lower ones by a median 0.2% (at most 2.1%). The former's intensities of over 10 km/mol changed by a median 3% (at most 25%).", "Wavenumbers are unscaled, and are for this one structure at rest, with its periodic images moving in phase. Overtones, Fermi resonances, line widths, temperature, other conformers and sites, and coupling to groups that are held are all left out."], "before_the_step": {"moving_atoms": "Si₃H₃O₃", "modes_given": "9 of 27", "bands": [{"assignment": "O–H stretch of weakly hydrogen-bonded OH on Si", "at": "O105 O106", "modes": 2, "harmonic_per_cm": {"r²SCAN+rVV10": 3773, "rev-vdW-DF2": 3622, "PBEsol": 3588}, "with_anharmonicity_per_cm": 3582, "harmonic_with_D_per_cm": 2747, "normal_intensity_km_per_mol": {"r²SCAN+rVV10": 8.9, "rev-vdW-DF2": 6.0, "PBEsol": 3.4}, "bond_Å": {"r²SCAN+rVV10": 0.964, "rev-vdW-DF2": 0.976, "PBEsol": 0.979}, "force_constant_eV_per_Å2": 48.9, "hydrogen_bond": "2.55 Å from H to O"}, {"assignment": "O–H stretch of weakly hydrogen-bonded OH on Si", "at": "O98", "modes": 1, "harmonic_per_cm": {"r²SCAN+rVV10": 3697, "rev-vdW-DF2": 3540, "PBEsol": 3493}, "with_anharmonicity_per_cm": 3500, "harmonic_with_D_per_cm": 2693, "bond_Å": {"r²SCAN+rVV10": 0.968, "rev-vdW-DF2": 0.981, "PBEsol": 0.984}, "force_constant_eV_per_Å2": 47.1, "hydrogen_bond": "2.30 Å from H to O"}, {"assignment": "bend of OH on Si", "at": "O98", "share_percent": 61, "mixed_with": "Si–O stretch of OH on Si (21%); motion of the slab's own bonds (17%)", "modes": 1, "harmonic_per_cm": {"r²SCAN+rVV10": 983, "rev-vdW-DF2": 976, "PBEsol": 991}}, {"assignment": "Si–O stretch of OH on Si", "at": "O98 O105 O106", "share_percent": 51, "mixed_with": "bend of OH on Si (29%); motion of the slab's own bonds (20%)", "modes": 5, "harmonic_per_cm": {"r²SCAN+rVV10": 915, "rev-vdW-DF2": 894, "PBEsol": 905}, "range_per_cm": [891, 957], "harmonic_with_D_per_cm": 873, "bond_Å": {"r²SCAN+rVV10": 1.63, "rev-vdW-DF2": 1.644, "PBEsol": 1.641}, "force_constant_eV_per_Å2": 26.4}], "strongest_left_out_for_their_coupling": ["torsion of OH on Si"], "agreement": "rev-vdW-DF2's wavenumbers lie a mean 2.8% below r²SCAN+rVV10's, and it agrees on the order of 2 of 2 pairs of bands 20 to 200 cm⁻¹ apart. PBEsol's wavenumbers lie a mean 2.7% below r²SCAN+rVV10's, and it agrees on the order of 2 of 2 pairs of bands 20 to 200 cm⁻¹ apart."}, "after_the_step": {"moving_atoms": "HfSi₃C₉H₂₆N₃O₃", "modes_given": "91 of 135", "bands": [{"assignment": "O–H stretch of OH on Hf and Si", "at": "O105", "modes": 1, "harmonic_per_cm": {"r²SCAN+rVV10": 3737, "rev-vdW-DF2": 3609}, "with_anharmonicity_per_cm": 3546, "harmonic_with_D_per_cm": 2721, "bond_Å": {"r²SCAN+rVV10": 0.966, "rev-vdW-DF2": 0.977}, "force_constant_eV_per_Å2": 47.7}, {"assignment": "antisymmetric C–H stretch of CH₃ on N", "at": "C129", "modes": 1, "harmonic_per_cm": {"r²SCAN+rVV10": 3126, "rev-vdW-DF2": 3050}, "with_anharmonicity_per_cm": 2993, "harmonic_with_D_per_cm": 2309, "normal_intensity_km_per_mol": {"r²SCAN+rVV10": 4.2, "rev-vdW-DF2": 2.9}, "bond_Å": {"r²SCAN+rVV10": 1.09, "rev-vdW-DF2": 1.098}, "force_constant_eV_per_Å2": 30.4}, {"assignment": "antisymmetric C–H stretch of CH₃ on C", "at": "C126 C138 C150", "modes": 6, "harmonic_per_cm": {"r²SCAN+rVV10": 3092, "rev-vdW-DF2": 3007}, "range_per_cm": [3081, 3102], "with_anharmonicity_per_cm": 2964, "harmonic_with_D_per_cm": 2290, "normal_intensity_km_per_mol": {"r²SCAN+rVV10": 48, "rev-vdW-DF2": 42}, "bond_Å": {"r²SCAN+rVV10": 1.094, "rev-vdW-DF2": 1.102}, "force_constant_eV_per_Å2": 29.7}, {"assignment": "antisymmetric C–H stretch of CH₃ on N", "at": "C129 C141 C153", "modes": 4, "harmonic_per_cm": {"r²SCAN+rVV10": 3035, "rev-vdW-DF2": 2957}, "range_per_cm": [2981, 3070], "with_anharmonicity_per_cm": 2902, "harmonic_with_D_per_cm": 2246, "normal_intensity_km_per_mol": {"r²SCAN+rVV10": 6.2, "rev-vdW-DF2": 7.2}, "bond_Å": {"r²SCAN+rVV10": 1.098, "rev-vdW-DF2": 1.106}, "force_constant_eV_per_Å2": 28.4}, {"assignment": "C–H stretch of CH₂ on C and N", "at": "C139", "modes": 1, "harmonic_per_cm": {"r²SCAN+rVV10": 3026, "rev-vdW-DF2": 2945}, "with_anharmonicity_per_cm": 2896, "harmonic_with_D_per_cm": 2235, "normal_intensity_km_per_mol": {"r²SCAN+rVV10": 6.4, "rev-vdW-DF2": 3.1}, "bond_Å": {"r²SCAN+rVV10": 1.097, "rev-vdW-DF2": 1.106}, "force_constant_eV_per_Å2": 28.5}, {"assignment": "antisymmetric C–H stretch of CH₂ on C and N", "at": "C127", "share_percent": 52, "mixed_with": "symmetric C–H stretch of CH₃ on C (44%)", "modes": 1, "harmonic_per_cm": {"r²SCAN+rVV10": 3016}, "with_anharmonicity_per_cm": 2884, "normal_intensity_km_per_mol": {"r²SCAN+rVV10": 0.2}, "bond_Å": {"r²SCAN+rVV10": 1.098, "rev-vdW-DF2": 1.103}, "force_constant_eV_per_Å2": 28.2}, {"assignment": "symmetric C–H stretch of CH₃ on C", "at": "C126 C138 C150", "mixed_with": "antisymmetric C–H stretch of CH₂ on C and N (15%)", "modes": 3, "harmonic_per_cm": {"r²SCAN+rVV10": 3012, "rev-vdW-DF2": 2936}, "range_per_cm": [3009, 3015], "with_anharmonicity_per_cm": 2882, "harmonic_with_D_per_cm": 2164, "normal_intensity_km_per_mol": {"r²SCAN+rVV10": 4.9, "rev-vdW-DF2": 3.2}, "bond_Å": {"r²SCAN+rVV10": 1.094, "rev-vdW-DF2": 1.103}, "force_constant_eV_per_Å2": 29.6}, {"assignment": "symmetric C–H stretch of CH₂ on C and N", "at": "C127", "modes": 1, "harmonic_per_cm": {"r²SCAN+rVV10": 2968, "rev-vdW-DF2": 2862}, "with_anharmonicity_per_cm": 2832, "harmonic_with_D_per_cm": 2160, "normal_intensity_km_per_mol": {"r²SCAN+rVV10": 15, "rev-vdW-DF2": 20}, "bond_Å": {"r²SCAN+rVV10": 1.1, "rev-vdW-DF2": 1.11}, "force_constant_eV_per_Å2": 27.8}, {"assignment": "antisymmetric C–H stretch of CH₃ on N", "at": "C153", "modes": 1, "harmonic_per_cm": {"r²SCAN+rVV10": 2964, "rev-vdW-DF2": 2881}, "with_anharmonicity_per_cm": 2825, "harmonic_with_D_per_cm": 2196, "normal_intensity_km_per_mol": {"r²SCAN+rVV10": 20, "rev-vdW-DF2": 22}, "bond_Å": {"r²SCAN+rVV10": 1.102, "rev-vdW-DF2": 1.111}, "force_constant_eV_per_Å2": 27.1}, {"assignment": "antisymmetric C–H stretch of CH₂ on C and N", "at": "C151", "modes": 1, "harmonic_per_cm": {"r²SCAN+rVV10": 2944, "rev-vdW-DF2": 2861}, "with_anharmonicity_per_cm": 2806, "harmonic_with_D_per_cm": 2180, "normal_intensity_km_per_mol": {"r²SCAN+rVV10": 7.1, "rev-vdW-DF2": 4.3}, "bond_Å": {"r²SCAN+rVV10": 1.103, "rev-vdW-DF2": 1.112}, "force_constant_eV_per_Å2": 26.8}, {"assignment": "symmetric C–H stretch of CH₃ on N", "at": "C129 C141 C153", "modes": 3, "harmonic_per_cm": {"r²SCAN+rVV10": 2928, "rev-vdW-DF2": 2851}, "range_per_cm": [2924, 2953], "with_anharmonicity_per_cm": 2797, "harmonic_with_D_per_cm": 2106, "normal_intensity_km_per_mol": {"r²SCAN+rVV10": 110, "rev-vdW-DF2": 100}, "bond_Å": {"r²SCAN+rVV10": 1.101, "rev-vdW-DF2": 1.11}, "force_constant_eV_per_Å2": 27.3}, {"assignment": "C–H stretch of CH₂ on C and N", "at": "C139", "modes": 1, "harmonic_per_cm": {"r²SCAN+rVV10": 2922, "rev-vdW-DF2": 2835}, "with_anharmonicity_per_cm": 2791, "harmonic_with_D_per_cm": 2133, "normal_intensity_km_per_mol": {"r²SCAN+rVV10": 1.5, "rev-vdW-DF2": 16}, "bond_Å": {"r²SCAN+rVV10": 1.104, "rev-vdW-DF2": 1.114}, "force_constant_eV_per_Å2": 26.5}, {"assignment": "symmetric C–H stretch of CH₂ on C and N", "at": "C151", "mixed_with": "symmetric C–H stretch of CH₃ on N (15%)", "modes": 1, "harmonic_per_cm": {"r²SCAN+rVV10": 2916, "rev-vdW-DF2": 2835}, "with_anharmonicity_per_cm": 2778, "harmonic_with_D_per_cm": 2122, "normal_intensity_km_per_mol": {"r²SCAN+rVV10": 16, "rev-vdW-DF2": 6.5}, "bond_Å": {"r²SCAN+rVV10": 1.105, "rev-vdW-DF2": 1.114}, "force_constant_eV_per_Å2": 26.4}, {"assignment": "O–H stretch of hydrogen-bonded OH on Si", "at": "O106", "modes": 1, "harmonic_per_cm": {"r²SCAN+rVV10": 2641, "rev-vdW-DF2": 2272}, "harmonic_with_D_per_cm": 1944, "bond_Å": {"r²SCAN+rVV10": 1.02, "rev-vdW-DF2": 1.049}, "force_constant_eV_per_Å2": 26.2, "hydrogen_bond": "1.72 Å from H to N"}, {"assignment": "antisymmetric deformation of CH₃ on N", "at": "C129 C141 C153", "share_percent": 63, "mixed_with": "antisymmetric deformation of CH₃ on C (17%); scissor of CH₂ on C and N (15%)", "modes": 7, "harmonic_per_cm": {"r²SCAN+rVV10": 1482, "rev-vdW-DF2": 1439}, "range_per_cm": [1457, 1506], "harmonic_with_D_per_cm": 1068, "normal_intensity_km_per_mol": {"r²SCAN+rVV10": 9.9, "rev-vdW-DF2": 8.0}}, {"assignment": "antisymmetric deformation of CH₃ on C", "at": "C126 C138 C150", "share_percent": 56, "mixed_with": "scissor of CH₂ on C and N (24%); antisymmetric deformation of CH₃ on N (15%)", "modes": 8, "harmonic_per_cm": {"r²SCAN+rVV10": 1479, "rev-vdW-DF2": 1436}, "range_per_cm": [1469, 1495], "harmonic_with_D_per_cm": 1063, "normal_intensity_km_per_mol": {"r²SCAN+rVV10": 5.5, "rev-vdW-DF2": 7.3}}, {"assignment": "umbrella of CH₃ on N", "at": "C129 C141 C153", "modes": 3, "harmonic_per_cm": {"r²SCAN+rVV10": 1437, "rev-vdW-DF2": 1397}, "range_per_cm": [1428, 1442], "normal_intensity_km_per_mol": {"r²SCAN+rVV10": 0.5, "rev-vdW-DF2": 1.7}}, {"assignment": "umbrella of CH₃ on C", "at": "C126 C138 C150", "share_percent": 67, "mixed_with": "wag of CH₂ on C and N (22%)", "modes": 3, "harmonic_per_cm": {"r²SCAN+rVV10": 1387, "rev-vdW-DF2": 1353}, "range_per_cm": [1372, 1395], "normal_intensity_km_per_mol": {"r²SCAN+rVV10": 6.7, "rev-vdW-DF2": 5.5}}, {"assignment": "wag of CH₂ on C and N", "at": "C127 C139 C151", "share_percent": 52, "mixed_with": "umbrella of CH₃ on C (30%)", "modes": 3, "harmonic_per_cm": {"r²SCAN+rVV10": 1374, "rev-vdW-DF2": 1335}, "range_per_cm": [1370, 1380], "normal_intensity_km_per_mol": {"r²SCAN+rVV10": 2.8, "rev-vdW-DF2": 3.3}}, {"assignment": "twist of CH₂ on C and N", "at": "C127 C139", "share_percent": 55, "mixed_with": "wag of CH₂ on C and N (20%)", "modes": 2, "harmonic_per_cm": {"r²SCAN+rVV10": 1331, "rev-vdW-DF2": 1287}, "normal_intensity_km_per_mol": {"r²SCAN+rVV10": 7.8, "rev-vdW-DF2": 8.8}}, {"assignment": "twist of CH₂ on C and N", "at": "C151", "share_percent": 74, "mixed_with": "rock of CH₃ on C (20%)", "modes": 1, "harmonic_per_cm": {"r²SCAN+rVV10": 1290, "rev-vdW-DF2": 1245}, "normal_intensity_km_per_mol": {"r²SCAN+rVV10": 0.7, "rev-vdW-DF2": 1.6}}, {"assignment": "rock of CH₃ on N", "at": "C129 C141 C153", "share_percent": 30, "mixed_with": "rock of CH₃ on C (21%); rock of CH₂ on C and N (16%)", "modes": 3, "harmonic_per_cm": {"r²SCAN+rVV10": 1242, "rev-vdW-DF2": 1206}, "range_per_cm": [1219, 1250], "normal_intensity_km_per_mol": {"r²SCAN+rVV10": 4.1, "rev-vdW-DF2": 9.5}}, {"assignment": "bend of OH on Si", "at": "O106", "modes": 1, "harmonic_per_cm": {"r²SCAN+rVV10": 1209, "rev-vdW-DF2": 1242}}, {"assignment": "N–C stretch of CH₂ on C and N", "at": "C139", "share_percent": 35, "mixed_with": "N–C stretch of CH₃ on N (32%)", "modes": 1, "harmonic_per_cm": {"r²SCAN+rVV10": 1172, "rev-vdW-DF2": 1146}, "bond_Å": {"r²SCAN+rVV10": 1.459, "rev-vdW-DF2": 1.465}, "force_constant_eV_per_Å2": 18.0}, {"assignment": "rock of CH₂ on C and N", "at": "C151", "share_percent": 31, "mixed_with": "rock of CH₃ on C (25%); rock of CH₃ on N (18%)", "modes": 1, "harmonic_per_cm": {"r²SCAN+rVV10": 1163, "rev-vdW-DF2": 1127}, "normal_intensity_km_per_mol": {"r²SCAN+rVV10": 0.1, "rev-vdW-DF2": 0.5}}, {"assignment": "N–C stretch of CH₃ on N", "at": "C153", "share_percent": 43, "mixed_with": "N–C stretch of CH₂ on C and N (25%)", "modes": 1, "harmonic_per_cm": {"r²SCAN+rVV10": 1149, "rev-vdW-DF2": 1123}, "bond_Å": {"r²SCAN+rVV10": 1.451, "rev-vdW-DF2": 1.455}, "force_constant_eV_per_Å2": 20.0}, {"assignment": "rock of CH₃ on N", "at": "C129 C141 C153", "share_percent": 55, "modes": 4, "harmonic_per_cm": {"r²SCAN+rVV10": 1121, "rev-vdW-DF2": 1089}, "range_per_cm": [1109, 1146]}, {"assignment": "rock of CH₃ on C", "at": "C126 C138 C150", "share_percent": 36, "mixed_with": "rock of CH₃ on N (19%)", "modes": 4, "harmonic_per_cm": {"r²SCAN+rVV10": 1081, "rev-vdW-DF2": 1050}, "range_per_cm": [1078, 1096]}, {"assignment": "Si–O stretch of O on Hf and Si", "at": "O98", "share_percent": 26, "modes": 1, "harmonic_per_cm": {"r²SCAN+rVV10": 1066, "rev-vdW-DF2": 1030}, "bond_Å": {"r²SCAN+rVV10": 1.592, "rev-vdW-DF2": 1.604}, "force_constant_eV_per_Å2": 28.8}, {"assignment": "C–C stretch of CH₃ on C", "at": "C138 C150", "share_percent": 30, "mixed_with": "N–C stretch of CH₃ on N (23%)", "modes": 3, "harmonic_per_cm": {"r²SCAN+rVV10": 1052, "rev-vdW-DF2": 1016}, "range_per_cm": [1008, 1072], "bond_Å": {"r²SCAN+rVV10": 1.521, "rev-vdW-DF2": 1.527}, "force_constant_eV_per_Å2": 18.3}, {"assignment": "N–C stretch of CH₃ on N", "at": "C129", "share_percent": 23, "mixed_with": "torsion of OH on Si (19%); C–C stretch of CH₃ on C (18%)", "modes": 1, "harmonic_per_cm": {"r²SCAN+rVV10": 1000}, "bond_Å": {"r²SCAN+rVV10": 1.462, "rev-vdW-DF2": 1.471}, "force_constant_eV_per_Å2": 19.1}, {"assignment": "Si–O stretch of OH on Si", "at": "O106", "share_percent": 45, "mixed_with": "torsion of OH on Si (18%)", "modes": 2, "harmonic_per_cm": {"r²SCAN+rVV10": 977, "rev-vdW-DF2": 953}, "range_per_cm": [975, 980], "bond_Å": {"r²SCAN+rVV10": 1.607, "rev-vdW-DF2": 1.618}, "force_constant_eV_per_Å2": 28.6}, {"assignment": "bend of OH on Hf and Si", "at": "O105", "share_percent": 79, "modes": 1, "harmonic_per_cm": {"r²SCAN+rVV10": 920, "rev-vdW-DF2": 906}}, {"assignment": "rock of CH₃ on C", "at": "C150", "share_percent": 22, "mixed_with": "N–C stretch of CH₂ on C and N (19%); C–C stretch of CH₃ on C (19%)", "modes": 1, "harmonic_per_cm": {"r²SCAN+rVV10": 899, "rev-vdW-DF2": 873}, "harmonic_with_D_per_cm": 727}, {"assignment": "C–C stretch of CH₃ on C", "at": "C138", "share_percent": 28, "mixed_with": "N–C stretch of CH₂ on C and N (25%)", "modes": 1, "harmonic_per_cm": {"r²SCAN+rVV10": 889, "rev-vdW-DF2": 864}, "harmonic_with_D_per_cm": 736, "bond_Å": {"r²SCAN+rVV10": 1.524, "rev-vdW-DF2": 1.529}, "force_constant_eV_per_Å2": 17.6}, {"assignment": "Si–O stretch of OH on Hf and Si", "at": "O105", "share_percent": 80, "modes": 1, "harmonic_per_cm": {"r²SCAN+rVV10": 876, "rev-vdW-DF2": 841}, "harmonic_with_D_per_cm": 874, "bond_Å": {"r²SCAN+rVV10": 1.649, "rev-vdW-DF2": 1.664}, "force_constant_eV_per_Å2": 22.5}, {"assignment": "N–C stretch of CH₂ on C and N", "at": "C127", "share_percent": 41, "mixed_with": "C–C stretch of CH₃ on C (18%)", "modes": 1, "harmonic_per_cm": {"r²SCAN+rVV10": 866, "rev-vdW-DF2": 840}, "bond_Å": {"r²SCAN+rVV10": 1.479, "rev-vdW-DF2": 1.485}, "force_constant_eV_per_Å2": 16.2}, {"assignment": "rock of CH₃ on C", "at": "C138", "share_percent": 45, "mixed_with": "rock of CH₂ on C and N (45%)", "modes": 1, "harmonic_per_cm": {"r²SCAN+rVV10": 795, "rev-vdW-DF2": 770}, "harmonic_with_D_per_cm": 588, "normal_intensity_km_per_mol": {"r²SCAN+rVV10": 1.6, "rev-vdW-DF2": 0.4}}, {"assignment": "rock of CH₂ on C and N", "at": "C127 C151", "share_percent": 45, "mixed_with": "rock of CH₃ on C (43%)", "modes": 2, "harmonic_per_cm": {"r²SCAN+rVV10": 789, "rev-vdW-DF2": 776}, "range_per_cm": [783, 809], "harmonic_with_D_per_cm": 585, "normal_intensity_km_per_mol": {"r²SCAN+rVV10": 0.4, "rev-vdW-DF2": 1.1}}, {"assignment": "Hf–N stretch of N on two C and Hf", "at": "N140", "share_percent": 31, "mixed_with": "rock of CH₃ on C (16%)", "modes": 1, "harmonic_per_cm": {"r²SCAN+rVV10": 570, "rev-vdW-DF2": 562}, "harmonic_with_D_per_cm": 495, "bond_Å": {"r²SCAN+rVV10": 2.028, "rev-vdW-DF2": 2.029}, "force_constant_eV_per_Å2": 17.6}, {"assignment": "skeletal bend at N on two C and Hf", "at": "N128", "share_percent": 33, "mixed_with": "Hf–N stretch of N on two C and Hf (26%)", "modes": 1, "harmonic_per_cm": {"r²SCAN+rVV10": 550, "rev-vdW-DF2": 536}, "harmonic_with_D_per_cm": 475, "normal_intensity_km_per_mol": {"r²SCAN+rVV10": 0.1, "rev-vdW-DF2": 0.2}}, {"assignment": "Hf–N stretch of N on two C and Hf", "at": "N152", "share_percent": 34, "mixed_with": "N–C stretch of CH₂ on C and N (16%)", "modes": 1, "harmonic_per_cm": {"r²SCAN+rVV10": 519, "rev-vdW-DF2": 505}, "harmonic_with_D_per_cm": 466, "normal_intensity_km_per_mol": {"r²SCAN+rVV10": 2.0, "rev-vdW-DF2": 1.9}, "bond_Å": {"r²SCAN+rVV10": 2.038, "rev-vdW-DF2": 2.043}, "force_constant_eV_per_Å2": 17.2}, {"assignment": "skeletal bend at N on two C and Hf", "at": "N128 N140", "share_percent": 43, "mixed_with": "skeletal bend at Hf on three N and two O (22%)", "coupling_percent": 5, "modes": 2, "harmonic_per_cm": {"r²SCAN+rVV10": 438, "rev-vdW-DF2": 419}, "range_per_cm": [432, 438], "harmonic_with_D_per_cm": 385}, {"assignment": "skeletal bend at Hf on three N and two O", "at": "Hf113", "share_percent": 21, "mixed_with": "skeletal bend at N on two C and Hf (19%); torsion of CH₃ on N (17%)", "coupling_percent": 6, "modes": 1, "harmonic_per_cm": {"r²SCAN+rVV10": 317, "rev-vdW-DF2": 305}}, {"assignment": "Hf–N stretch of N on two C and Hf", "at": "N128 N140", "share_percent": 35, "mixed_with": "torsion of CH₃ on C (19%)", "coupling_percent": 7, "modes": 2, "harmonic_per_cm": {"r²SCAN+rVV10": 306, "rev-vdW-DF2": 296}, "range_per_cm": [305, 311], "harmonic_with_D_per_cm": 269, "bond_Å": {"r²SCAN+rVV10": 2.062, "rev-vdW-DF2": 2.076}, "force_constant_eV_per_Å2": 15.5}], "strongest_left_out_for_their_coupling": ["rock of CH₃ on C", "bend of OH on Hf and Si"], "agreement": "rev-vdW-DF2's wavenumbers lie a mean 3.0% below r²SCAN+rVV10's, and it agrees on the order of 164 of 165 pairs of bands 20 to 200 cm⁻¹ apart."}, "difference_spectrum": {"about": "r²SCAN+rVV10's harmonic spectrum of the moving groups alone, after the step less before, for a field along the normal, with Gaussian lines 20 cm⁻¹ wide at half height. These are its largest peaks above 1020 cm⁻¹ that come from the bands given, each as the km/mol of one line of the same height. A band that only shifts makes a loss beside a gain, though one of the two can be too low or too weak to be listed. Gases aren't included. Nor are any groups that were held, whose intensities can change by as much or more, as an adsorbate screens or turns them.", "peaks": [{"per_cm": 3697, "mostly": "O–H stretch of weakly hydrogen-bonded OH on Si"}, {"per_cm": 3092, "gain": 43, "mostly": "antisymmetric C–H stretch of CH₃ on C"}, {"per_cm": 2965, "gain": 37, "mostly": "antisymmetric C–H stretch of CH₃ on N"}, {"per_cm": 2927, "gain": 120, "mostly": "symmetric C–H stretch of CH₃ on N"}, {"per_cm": 2641, "mostly": "O–H stretch of hydrogen-bonded OH on Si"}, {"per_cm": 1483, "gain": 9.6, "mostly": "antisymmetric deformation of CH₃ on N"}, {"per_cm": 1209, "mostly": "bend of OH on Si"}, {"per_cm": 1172, "mostly": "N–C stretch of CH₂ on C and N"}, {"per_cm": 1151, "mostly": "N–C stretch of CH₃ on N"}, {"per_cm": 1120, "mostly": "rock of CH₃ on N"}, {"per_cm": 1071, "mostly": "C–C stretch of CH₃ on C"}, {"per_cm": 1039, "mostly": "C–C stretch of CH₃ on C"}]}, "notes": ["PBEsol gives no values after the step."], "run_times": ["r²SCAN+rVV10 relaxation in VASP, after a rough warm-up in PBEsol, 2 runs (112 to 148 atoms): 509 to 2,910 s each on 32 vCPUs (AMD EPYC).", "r²SCAN+rVV10 force constants and dipole derivatives by finite differences in VASP, after a rough warm-up in PBEsol, 16 runs (112 to 148 atoms): 931 to 10,354 s each on 32 vCPUs (AMD EPYC, Intel Xeon).", "rev-vdW-DF2 relaxation in VASP, after a rough warm-up in PBEsol, 2 runs (112 to 148 atoms): 1,349 to 5,830 s each on 16 vCPUs (AMD EPYC).", "rev-vdW-DF2 force constants and dipole derivatives by finite differences in VASP, after a rough warm-up in PBEsol, 10 runs (112 to 148 atoms): 891 to 11,285 s each on 16 vCPUs (AMD EPYC, Intel Xeon).", "PBEsol relaxation in VASP, after a rough warm-up in PBEsol, 3 runs (112 to 148 atoms): 649 to 5,312 s each on 16 vCPUs (AMD EPYC).", "PBEsol force constants and dipole derivatives by finite differences in VASP, after a rough warm-up in PBEsol, 10 runs (112 to 148 atoms): 567 to 6,799 s each on 16 vCPUs (AMD EPYC).", "PBEsol Born charges by perturbation theory in VASP, after a rough warm-up in PBEsol, 2 runs (112 to 148 atoms): 2,656 to 17,872 s each on 16 vCPUs (AMD EPYC, Intel Xeon).", "PBEsol forces in two fields along the normal in VASP, after a rough warm-up in PBEsol, 2 runs (112 to 148 atoms): 276 to 567 s each on 16 vCPUs (AMD EPYC)."]}